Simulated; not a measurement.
{"formula": "Mg(AsF6)2", "space_group": "P-1", "property": "relaxed structure and formation energy", "method": {"name": "r²SCAN+rVV10", "program": "dft", "known_error": "On layered crystals in our tests, it missed measured formation enthalpies by 0.08 eV per atom and volumes by 1.9% on average; but in 131 F-rich crystals, r²SCAN+rVV10, mostly without a U, made every volume smaller than the measured one, by 6% on average. Its competing phases and elements may have used any of our builds. Put on one zero, their energies agreed within 0.13 meV per atom in nine of ten, but about one magnetic run in fifty ended in another state."}, "notes": ["A learned potential took the relaxation's first steps, and DFT finished it. No distortion of lower symmetry was looked for, except any that an order of spins or orbitals brings, so the crystal may be unstable against one.", "The hull is built from a list of measured and predicted phases of these elements, in the same method. Most of those were relaxed by a learned potential and then loosely by DFT, which in a few left the potential's cell as it was.", "A label such as F1 counts that element's sites, in the structure's order.", "The formation energy is relative to hcp Mg, grey As and F₂ molecules.", "Our list of phases has no other structure of this formula, so none was compared.", "The gap of a halide in r²SCAN+rVV10 is typically 25 to 35% too narrow, by our tests."], "values": {"formation_energy_eV_per_atom": -2.633, "energy_above_hull_meV_per_atom": 0, "cohesive_energy_eV_per_atom": 3.87, "band_gap_eV": 6.1, "gap_is_direct": false, "least_direct_gap_eV": 6.14, "density_g_per_cm3": 3.8, "volume_Å3_per_atom": 11.71, "magnetic_order": "none", "dimensions_of_bonding": 2, "is_polar": false, "nearest_neighbours_Å": {"As–F": 1.68, "Mg–F": 1.99}, "neighbours": {"Mg": "6 F (4 at 1.99 and 2 at 2.00 Å) [MgF₆ octahedron]", "As": "6 F at 1.68 to 1.81 Å [AsF₆ octahedron, angles 84 to 96°]", "F1, F4 and F6": "1 As at 1.68 to 1.70 Å", "F2, F3 and F5": "1 As at 1.79 to 1.81 Å and 1 Mg at 1.99 to 2.00 Å"}, "lowest_mixture_of_other_formulas": [{"formula": "AsF5", "space_group": "P6_3/mmc", "share_of_atoms": 0.8, "formation_energy_eV_per_atom": -2.247, "structure_is_from": "the Materials Project"}, {"formula": "MgF2", "space_group": "P4_2/mnm", "share_of_atoms": 0.2, "formation_energy_eV_per_atom": -3.872, "structure_is_from": "the Materials Project"}], "energy_above_that_mixture_meV_per_atom": -60}, "structure": {"cell": {"a": 4.818, "b": 5.165, "c": 8.346, "alpha": 74.37, "beta": 89.49, "gamma": 62.41}, "sites": [["Mg", "1a", 0, 0, 0], ["As", "2i", 0.2638, 0.5054, 0.7395], ["F", "2i", 0.0197, 0.2743, 0.427], ["F", "2i", 0.0168, 0.7229, 0.8689], ["F", "2i", 0.0825, 0.2668, 0.8056], ["F", "2i", 0.4407, 0.7292, 0.7091], ["F", "2i", 0.4651, 0.7361, 0.0679], ["F", "2i", 0.4865, 0.7393, 0.3595]], "relaxed_in": "r²SCAN+rVV10", "before_relaxation": {"source": "a guess, made by putting other elements into another crystal's structure, and relaxing or resizing it with learned potentials", "space_group": "P-1", "cell": {"a": 4.934, "b": 5.193, "c": 8.646, "alpha": 74.67, "beta": 89.23, "gamma": 62.06}, "sites": [["Mg", "1a", 0, 0, 0], ["As", "2i", 0.2727, 0.497, 0.7461], ["F", "2i", 0.0108, 0.2841, 0.4113], ["F", "2i", 0.0364, 0.7146, 0.8744], ["F", "2i", 0.0944, 0.261, 0.8148], ["F", "2i", 0.4453, 0.7197, 0.7114], ["F", "2i", 0.4562, 0.7412, 0.0703], ["F", "2i", 0.4889, 0.7508, 0.3512]]}}, "notes_on_the_results": {"notes": ["Through its 6 F, Mg shares corners with 6 As. Through its 6 F, As shares corners with 3 Mg.", "The strongest bonds, judged by their lengths, form layers, and the shortest contact between those is F–F at 2.84 Å.", "No moments survive from a start with parallel spins.", "The band gap is indirect, from a point near k = (−0.03, 0.08, 0.46) to Γ. The least direct gap lies at Γ. Here k is in the reciprocal axes of the conventional cell."]}, "run_times": {"relaxation_and_ground_state": ["The learned potential PET-MAD, first guess at the structure, which DFT may not use (15 atoms): 13 s on 4 vCPUs (Intel Xeon).", "r²SCAN+rVV10 single point (15 atoms, 60 k-points, spin-polarised): 7 s on 16 vCPUs (AMD EPYC).", "r²SCAN+rVV10 relaxation, 2 runs (15 atoms): 11 s (60 k-points, 8 steps) and 11 s (224 k-points, 2 steps) on 16 vCPUs (AMD EPYC).", "r²SCAN+rVV10 single point with band energies, 2 runs (15 atoms, 60 k-points): 5 s (bands at 22 k-points) and 10 s (bands at 193 k-points) on 16 vCPUs (AMD EPYC).", "Together these used 13 vCPU-minutes."]}}